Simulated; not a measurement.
{"conductor": "NiAl (CsCl type)", "space_group": "Pm-3m (221)", "shape": "a free-standing wire along [110]", "atoms_in_the_bare_cut's_repeat": "Al5Ni5", "nominal_diameter_nm_at_r²SCAN's_lattice": 0.61, "series": ["The wires of NiAl (CsCl type) along [110]"], "about": "The ballistic conductance counts the channels that are open along the current, with the atoms at rest. It's the most that this perfect periodic structure could pass, with ideal contacts, and isn't a resistivity: a real line conducts far less once it's longer than a mean free path, and roughness can scatter its surface's states most.", "method": "Plane-wave PAW DFT in VASP, in r²SCAN, PBEsol and RPBE, at 450 eV, with the datasets Al and Ni, about 11 Å of vacuum and no dipole correction. The structure is r²SCAN's, and in PBEsol and RPBE it's scaled evenly to that method's own bulk volume, without being relaxed again. The self-consistent run, which gives the work function, has a Gaussian smearing of 0.06 eV, and k-points that span 60 Å or more. In its fixed potential we took the bands and their slopes at 64 k-points in r²SCAN, on a mesh that is 4 times as fine near the Fermi level. Our own script then continued each level linearly across its cell of that mesh, found the chemical potential at 300 K, and averaged the number of open channels over the electrons' energies. The bulk's values are calculated likewise, along the same direction. The nominal diameter and cross-section are those of a cylinder that holds the conductor's atoms at the bulk's mean volume for an atom. The excess energy is at 0 K, over as much of the bulk crystal as its atoms make. 1 fΩ m² is 10⁻¹⁵ Ω m², and one quantum is 77.5 µS.", "structure_found_by": "Of the round cuts of about this diameter through the crystal, we took the one that breaks the fewest bonds for its girth and keeps near the formula, by a count of bonds and not by DFT. It keeps r²SCAN's bulk lattice along its axis, in the shortest repeat. PBEsol relaxed all its atoms, both as cut and from a shaken start with no symmetry. The shaken one ended no lower, to within 5 meV, so r²SCAN then relaxed the other. Longer repeats and other packings weren't searched, so it needn't be the lowest form, and a real wire might reconstruct or break up. r²SCAN's relaxation has 0.1 eV of smearing, and k-points that span 40 Å or more. With those it also tried a start with parallel moments and one with mixed signs. The cell is 0.010 eV lower with moments, so it was relaxed again with them, and the other methods start from those. Each method's final run also started from larger moments, whose state is taken, with no further relaxation, if it's over 3 meV lower. r²SCAN was also searched again with its final run's settings, from parallel and mixed moments, and the lowest settled state is taken if it's over 3 meV lower, in that method alone and with no further relaxation. Another magnetic order may be lower still.", "tests": "Our sums gave free electrons' exact conductance within 1% in one, two and three dimensions, but they can miscount at a node or a small gap, usually upwards, unless the mesh there is very fine. Several metals' bulk conductances are within about 1% of those that a second code, our DFT code, gave by another method, and CoSi's and CuAl2's within 3%. A finer mesh moved most tested bulks' by at most about 1%. In six wires, of Cu, Ru, Mo, NiAl, CoSi and NbAs, a cutoff of 600 eV, 5 Å more vacuum or denser k-points in the self-consistent run moved r²SCAN's conductance by at most 1.3%, its excess energy by 0.2% and its work function by 0.09 eV (2%). Two other settings matter more. ", "lab_check": "The conductance hasn't been checked against measurements. The work functions missed our check, on 24 clean faces of ten elements, in films of 1.5 nm or more, against Derry, Kern and Worth's recommended values (as arXiv:1902.07811 quotes them). On average r²SCAN's were 0.28 eV (5.9%) off, PBEsol's 0.20 eV (4.2%) and RPBE's 0.41 eV (8.7%), mostly too low, where our mark was 5%. Their changes between faces were 38 to 43% off, against a mark of 35%, though about 89% had the right sign.", "doubts": ["Some of these results are doubtful; see the notes after them."], "results": {"r²SCAN": {"ballistic_conductance_along": {"[110]": {"in_quanta_of_2e2_over_h": 4.0, "per_area_of_the_cross_section_per_fOhm_m2": 1.07, "the_bulk's_per_fOhm_m2": 1.03, "over_the_bulk's": 1.04, "quanta_with_the_chemical_potential_shifted_by_eV": {"-0.2": 3.6, "-0.1": 4.08, "+0.1": 3.65, "+0.2": 4.38}, "percent_in_the_up_spin": 54, "conductivity_over_the_bulk's_if_all_states_had_one_lifetime": 0.792}}, "density_of_states_at_the_chemical_potential_per_eV_and_atom_of_the_conductor": 0.555, "the_bulk's_density_of_states": 0.391, "work_function_eV": 4.3, "excess_energy_eV_per_atom": 1.205, "excess_energy_per_nominal_surface_J_m2": 2.5, "moments_in_the_atoms'_spheres_muB": {"least": 0.0, "most": 0.22, "sum": 0.6}}, "PBEsol": {"lengths_scaled_by": 1.0003, "ballistic_conductance_along": {"[110]": {"in_quanta_of_2e2_over_h": 5.0, "per_area_of_the_cross_section_per_fOhm_m2": 1.34, "the_bulk's_per_fOhm_m2": 1.03, "over_the_bulk's": 1.3, "quanta_with_the_chemical_potential_shifted_by_eV": {"-0.2": 3.64, "-0.1": 3.69, "+0.1": 4.73, "+0.2": 4.09}, "conductivity_over_the_bulk's_if_all_states_had_one_lifetime": 0.809}}, "density_of_states_at_the_chemical_potential_per_eV_and_atom_of_the_conductor": 0.951, "the_bulk's_density_of_states": 0.401, "work_function_eV": 4.31, "excess_energy_eV_per_atom": 1.212, "excess_energy_per_nominal_surface_J_m2": 2.51, "moments_in_the_atoms'_spheres_muB": "none"}, "RPBE": {"lengths_scaled_by": 1.0186, "ballistic_conductance_along": {"[110]": {"in_quanta_of_2e2_over_h": 4.9, "per_area_of_the_cross_section_per_fOhm_m2": 1.26, "the_bulk's_per_fOhm_m2": 0.997, "over_the_bulk's": 1.27, "quanta_with_the_chemical_potential_shifted_by_eV": {"-0.2": 3.66, "-0.1": 3.65, "+0.1": 4.61, "+0.2": 4.04}, "conductivity_over_the_bulk's_if_all_states_had_one_lifetime": 0.79}}, "density_of_states_at_the_chemical_potential_per_eV_and_atom_of_the_conductor": 0.989, "the_bulk's_density_of_states": 0.425, "work_function_eV": 4.17, "excess_energy_eV_per_atom": 1.002, "excess_energy_per_nominal_surface_J_m2": 2.0, "moments_in_the_atoms'_spheres_muB": "none"}}, "agreement_on_the_conductance_per_area": {"[110]": {"range_across_methods_as_percent_of_their_mean": 22, "it_is": "above the bulk's in every method"}}, "inside_the_wire": {"about": "In r²SCAN. The shares of the conductance along [110] weigh each state by its projections on the atoms' spheres, which favour d orbitals.", "a_bond_joins_atoms_of_the_ideal_cut_within_A": 2.97, "percent_of_the_bulk's_bonds_lost": 43, "mean_change_in_a_bond's_length_percent": -2.8, "widest_distance_across_between_nuclei_A": 4.7, "percent_of_atoms_that_lost_a_bond": 100, "percent_of_the_conductance_on_those": 100}, "structure_in_r²SCAN": {"repeat_A": [[4.0469, 0.0, 0.0]], "currents'_directions": {"[110]": [1.0, 0.0, 0.0]}, "atoms_A": [["Al", 2.023, 3.594, 7.91], ["Ni", 0.0, 3.607, 6.25], ["Al", 0.0, 5.793, 7.813], ["Ni", 2.023, 5.572, 6.42], ["Ni", 0.0, 3.876, 9.121], ["Al", 2.023, 3.698, 5.036], ["Al", 0.0, 1.786, 7.776], ["Ni", 2.023, 1.839, 6.486], ["Ni", 2.023, 5.522, 9.039], ["Al", 0.0, 5.714, 5.163]], "their_moments_muB": [0.0, 0.02, 0.01, 0.04, 0.1, 0.0, 0.0, 0.0, 0.19, 0.04]}, "notes_on_the_results": {"doubts": ["It has moments in r²SCAN, unlike the bulk in these runs. r²SCAN tends to overestimate a metal's moments, so they may be too large or spurious.", "The methods differ by over half on the largest moment, which is part of their spread.", "Its moments gain only 10 meV, on few k-points, and weren't checked on denser ones, which removed some such gains in other wires."]}, "run_times": ["r²SCAN relaxation of a bulk crystal, in VASP, 2 runs (2 atoms): 11 to 27 s each on 16 vCPUs (AMD EPYC).", "r²SCAN bands of a bulk crystal, in VASP (2 atoms): 209 s on 16 vCPUs (AMD EPYC).", "PBEsol relaxation of a bulk crystal, in VASP, 2 runs (2 atoms): 7 to 8 s each on 16 vCPUs (AMD EPYC).", "PBEsol bands of a bulk crystal, in VASP (2 atoms): 84 s on 16 vCPUs (AMD EPYC).", "RPBE relaxation of a bulk crystal, in VASP, 2 runs (2 atoms): 8 to 10 s each on 16 vCPUs (AMD EPYC).", "RPBE bands of a bulk crystal, in VASP (2 atoms): 85 s on 16 vCPUs (AMD EPYC).", "PBEsol relaxation of a wire, in VASP, 2 runs (10 atoms): 120 to 146 s each on 16 vCPUs (AMD EPYC).", "r²SCAN relaxation of a wire, in VASP, 2 runs (10 atoms): 256 to 280 s each on 16 vCPUs (AMD EPYC, Intel Xeon).", "r²SCAN single point of a wire, in VASP, 5 runs (10 atoms): 221 to 459 s each on 16 vCPUs (AMD EPYC, Intel Xeon).", "r²SCAN bands of a wire, in VASP (10 atoms): 1,467 s on 16 vCPUs (Intel Xeon).", "r²SCAN single point of a bulk crystal, in VASP (2 atoms): 70 s on 16 vCPUs (AMD EPYC).", "PBEsol bands of a wire, in VASP (10 atoms): 669 s on 16 vCPUs (Intel Xeon).", "PBEsol single point of a wire, in VASP (10 atoms): 115 s on 16 vCPUs (AMD EPYC).", "PBEsol single point of a bulk crystal, in VASP (2 atoms): 37 s on 16 vCPUs (AMD EPYC).", "RPBE bands of a wire, in VASP (10 atoms): 482 s on 16 vCPUs (AMD EPYC).", "RPBE single point of a wire, in VASP (10 atoms): 139 s on 16 vCPUs (AMD EPYC).", "RPBE single point of a bulk crystal, in VASP (2 atoms): 34 s on 16 vCPUs (AMD EPYC)."]}